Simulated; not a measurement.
{"formula": "NiIrGa2", "space_group": "P4/mmm", "property": "optical response and colour of a metal", "method": {"name": "r²SCAN", "program": "dft", "known_error": "In our tests on 21 metals, its reflectance near 633 nm missed the measured one by 4 percentage points in the median, but by 19 to 28 in copper, TiN and AuAl₂, and in an earlier test by 38 in VN."}, "notes": ["The spectrum is that of independent particles, without local fields or spin–orbit coupling. The free electrons' damping isn't calculated, but taken as 0.1 eV. The transitions between bands are smeared by 0.1 eV, and their lifetimes, which would smooth peaks and dips, are left out.", "A reflectance is a flat surface's at normal incidence, and the colour is that of its mirror reflection in daylight. They and ε are means over polarisations. The film is free-standing and has that mean ε, and the sunlight is AM1.5G. The sphere is far smaller than the wavelength, and a value for a range is a mean over photon energy.", "The lowest plasmon is taken as the first energy at which ε₁ rises through zero with an ε₂ under 2, or under 5 if that zero is sharp. The strongest peak of energy loss can lie far higher. Over 8 eV ε₁ often grazes zero, so the plasmon can be many eV wide, and another zero could have counted. Its energy hasn't been tested against measurement."], "structure": {"cell": {"a": 2.932, "c": 6.013}, "sites": [["Ni", "1a", 0, 0, 0], ["Ir", "1b", 0, 0, 0.5], ["Ga", "2h", 0.5, 0.5, 0.2338]], "relaxed_in": "r²SCAN", "starting_structure": "a calculated one from the Alexandria database"}, "values": {"unscreened_plasma_energy_of_free_electrons_eV": 5.31, "least_unscreened_plasma_energy_over_polarisations_eV": 5.1, "polarisation_of_plasmon_and_onset": "along c", "lowest_plasmon_eV": 20.4, "interband_onset_eV": null, "reflectance_percent": {"450 nm": 39, "550 nm": 45, "633 nm": 47, "650 nm": 50}, "permittivity_at_633_nm": {"ε1": -1.2, "ε2": 12}, "interband_ε2": {"0.5 eV": 59, "0.75 eV": 20, "1 eV": 18, "1.25 eV": 28, "1.5 eV": 24, "2 eV": 12, "3 eV": 12, "5 eV": 8.0}, "plasmonic_quality_−ε1/ε2_at_633_nm": 0.1, "colour_CIELAB": {"L*": 73, "a*": 1, "b*": 6, "C*": 6}, "sunlight_absorbed_by_an_opaque_piece_percent": 43, "daylight_through_a_10_nm_film_percent": 35, "width_of_hyperbolic_range_eV": 0.0, "absorption_of_a_small_sphere_in_water_um2_per_um3": {"400 to 700 nm": 18, "700 to 1350 nm": 6.0}, "mean_interband_ε2_from_800_to_2500_nm": 26}, "ground_state": {"method": "r²SCAN", "program": "dft", "energy_above_hull_meV_per_atom": 55, "magnetic_order": "none"}, "notes_on_the_results": {"notes": ["The free electrons' plasma energy is 5.31 eV (5.1 across c and 5.7 along c). The plasmon is given for light polarised along c, where the crystal conducts best. That polarisation's ε₁ first rises through zero at 1.99 eV, but with an ε₂ of 10 that is too damped to count as a plasmon. The lowest zero that is sharp, or has little loss, is the plasmon at 20.40 eV.", "Up to 8 eV, the mean ε₂ of the transitions between bands has local peaks of 29 at 1.3 eV and 15 at 6.8 eV. For light polarised along c, the ε₂ of the transitions between bands is already over 1 at 0.3 eV, the lowest energy that is looked at, so no onset is given. A clear window, in which it stays under 1 just above the plasmon, is looked for only where the plasmon lies under 5 eV.", "At 633 nm, depending on the polarisation, it reflects 49% across c and 43% along c, a contrast of 5 points by the unrounded values.", "Between 0.5 and 5 eV, a small sphere of it in water absorbs with its most prominent peak at 4.20 eV, where its cross-section for each volume is 37 μm² per μm³ and ε is 2.0 + 7.6i for the polarisation that absorbs most. The sphere's plasmon needs ε₁ near −3.5 and a small ε₂.", "From 6.40 eV to 6.84 eV, ε₁ is negative for one polarisation and positive for another, and that is the widest of several such stretches. But to count as hyperbolic it has to be larger in size than ε₂ in both, and no such range is 0.05 eV wide. Within that stretch it comes nearest at 6.56 eV, where ε is 4.5 + 13i across c and −0.52 + 11i along c."]}, "run_times": {"this_property": ["r²SCAN single point with independent-particle optics (4 atoms, 1,152 k-points, 59 bands, k·p interpolation between the k-points): 55 s on 4 vCPUs (Intel Xeon)."]}}